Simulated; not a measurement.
{"formula": "Sr3GaAlSn2", "space_group": "Imm2", "property": "electric field gradients and quadrupole couplings", "method": {"name": "r²SCAN", "program": "dft", "known_error": "In our tests on 74 crystals, 83 quadrupole couplings of various elements lay typically 10% from the measured ones, and within 25% four times in five, though small ones can be far off."}, "notes": ["The gradients are for atoms at rest. Vzz is the tensor's principal value of largest size. A coupling is the size of eQVzz/h, for the isotope's tabulated quadrupole moment Q (Stone, IAEA, INDC(NDS)-0833, 2021). A site's number counts its element's sites in the structure's order.", "Spin–orbit coupling is left out, which can move the gradients at and beside Sn. In our tests it moved some heavy elements' by next to nothing, and Bi's in Bi₂Se₃ by over half."], "structure": {"cell": {"a": 4.475, "b": 4.963, "c": 19.788}, "sites": [["Sr", "2a", 0, 0, 0], ["Sr", "2a", 0, 0, 0.3632], ["Sr", "2b", 0, 0.5, 0.6788], ["Ga", "2b", 0, 0.5, 0.1185], ["Al", "2b", 0, 0.5, 0.2426], ["Sn", "2a", 0, 0, 0.5401], ["Sn", "2a", 0, 0, 0.8207]], "relaxed_in": "r²SCAN", "starting_structure": "a calculated one from the Open Quantum Materials Database"}, "values": {"sites": {"Sr1": {"Vzz_1e21_V_per_m2": -1.35, "asymmetry": 0.48, "isotope": "87Sr", "quadrupole_coupling_size_MHz": 9.93, "highest_NQR_line_MHz": 1.62}, "Sr2": {"Vzz_1e21_V_per_m2": -0.55, "asymmetry": 0.11, "isotope": "87Sr", "quadrupole_coupling_size_MHz": 4.05, "highest_NQR_line_MHz": 0.674}, "Sr3": {"Vzz_1e21_V_per_m2": -2.16, "asymmetry": 0.45, "isotope": "87Sr", "quadrupole_coupling_size_MHz": 16.0, "highest_NQR_line_MHz": 2.62}, "Ga": {"Vzz_1e21_V_per_m2": -4.39, "asymmetry": 0.11, "isotope": "69Ga", "quadrupole_coupling_size_MHz": 18.1, "highest_NQR_line_MHz": 9.09}, "Al": {"Vzz_1e21_V_per_m2": -1.34, "asymmetry": 0.26, "Vzz_axis": "along c (towards a neighbouring Ga)", "isotope": "27Al", "quadrupole_coupling_size_MHz": 4.75, "highest_NQR_line_MHz": 1.41}, "Sn1": {"Vzz_1e21_V_per_m2": -9.34, "asymmetry": 0.74}, "Sn2": {"Vzz_1e21_V_per_m2": -5.23, "asymmetry": 0.38}}}, "ground_state": {"method": "r²SCAN", "program": "dft", "energy_above_hull_meV_per_atom": 0, "magnetic_order": "none"}, "notes_on_the_results": {"notes": ["By Löwdin's projections, Al's p orbital along the axis of Vzz holds 0.75 electrons, and the two across it 0.75 each on average. These counts move charge from anions to cations, so they compare only between sites with like neighbours, and to about 0.03 electron. So small an imbalance says little about the gradient.", "At Sr1, Sr2, Sr3, Ga, Sn1 and Sn2, a coarser mesh of k-points may change the gradient by up to a quarter, or by 0.04 × 10²¹ V/m² where it is small."]}, "run_times": {"this_property": ["r²SCAN single point with electric field gradients, 2 runs (7 atoms): 17 s (1,125 k-points) and 31 s (1,728 k-points) on 16 vCPUs (Intel Xeon).", "r²SCAN single point (7 atoms, 480 k-points): 20 s on 4 vCPUs (AMD EPYC).", "Together these used 14 vCPU-minutes."]}}